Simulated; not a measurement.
{"formula": "Ca5As3", "space_group": "P6_3/mcm", "property": "phonon-limited electrical resistivity", "method": {"name": "An attempt at harmonic phonons and their coupling to each spin's electrons by linear response in PBEsol, without spin–orbit coupling, and then at the Boltzmann equation with the spins held as they came out, whose result our own script scales to the converged plasma energies", "program": "dft"}, "notes": ["Magnons and disorder of the spins are left out. They add to the resistivity and mix the two spins' currents, the more so the nearer the ordering temperature is, which isn't calculated here.", "The second relaxation and the linear response have no dispersion forces.", "These numbers are for spins that are held in order, which can itself make directions differ. If the real crystal orders only below 300 K, or not at all, then at 300 K its current isn't polarised, and any disordered moments may scatter more than the phonons do.", "It's in PBEsol since we don't run r²SCAN's linear response on magnets."], "caution": "Some of these results are doubtful; see the notes after them.", "values": {"resistivity_300K_microohm_cm": null}, "structure": {"cell": {"a": 8.458, "c": 6.722}, "sites": [["Ca", "4d", "1/3", "2/3", 0], ["Ca", "6g", 0.2538, 0, 0.25], ["As", "6g", 0.6106, 0, 0.25]], "relaxed_in": "r²SCAN+rVV10", "starting_structure": "a calculated one from the Materials Project"}, "ground_state": {"method": "r²SCAN+rVV10", "program": "dft", "energy_above_hull_meV_per_atom": 0, "magnetic_order": "ferromagnetic", "kind_of_order_is_decided_in_this_method": false}, "notes_on_the_results": {"notes": ["No value is given. It is a semimetal or a poor metal, with a plasma energy of 1.10 eV and 0.17 states per eV per atom in PBEsol for both spins together, whose few or slow carriers depend too much on the functional and the mesh.", "The run's numbers follow all the same. They may be far off.", "The DFT code relaxed the crystal again in PBEsol, starting from the ground state's magnetic order, where its volume is 1.8% smaller. The moments within its atoms' spheres are 26% below the ground state's, and its net moment is 0.74 μB per formula unit, against the ground state's 0.96. Linear response gave its harmonic phonons and their coupling to each spin's electrons, on a mesh that stands for a supercell 13 Å wide.", "With the spins held as they came out, the Boltzmann equation gives a perfect crystal 141 μΩ cm from phonons at 300 K, as the inverse of its mean conductivity. It is 208 in the plane of a and b, and 85.7 along c. The mean free path, weighted by the current, is 15.3 nm.", "Carriers, in PBEsol: those of the majority spin have a plasma energy of 0.84 eV and 0.067 states per eV per atom, with λ = 0.091 and λ_tr = 0.087. Those of the minority have a plasma energy of 0.70 eV and 0.11 states per eV per atom, with λ = 1.40 and λ_tr = 1.77. λ_tr counts each collision by how much it turns the current.", "By Ziman's formula, each spin's conductivity goes as its plasma energy squared over λ_tr. If only phonons scatter, and no collision flips a spin, the current's spin polarisation is then +94%.", "By Drude's formula, the resistivity is scaled from the plasma energies on the Fermi surface's mesh to the converged ones. On half as many points along each axis of that mesh, it differs by up to 2%. For any spin that carries much of the current, the full mesh's density of states is within 3% of the converged one. The phonons' own mesh wasn't refined.", "The remaining notes are on the crystal's structure and ground state.", "The magnetic order is undecided, since a rougher run with opposed spins, which are slight within the atomic spheres, ended near or below parallel spins and wasn't followed up. DFT often gives a metal weak moments that the real one lacks, so this one's may not be real."], "on_the_method": {"known_error": "It leaves out magnons and disorder of the spins, and in our tests it gave 0.24 to 0.79 times the measured resistivities of seven magnets that are ordered at 300 K, and Fe's current a polarisation of 21%, against 77% measured in a film (arXiv:2412.20531). Those runs had passed the checks that this one failed."}}, "run_times": {"this_property": ["PBEsol single point (16 atoms, 36 k-points, spin-polarised): 15 s on 4 vCPUs (AMD EPYC).", "PBEsol single point (16 atoms, 288 k-points, spin-polarised): 25 s on 16 vCPUs (AMD EPYC).", "PBEsol relaxation (16 atoms, 150 k-points, spin-polarised, 5 steps): 34 s on 16 vCPUs (AMD EPYC).", "PBEsol DFPT electron–phonon coupling with its ground state and Boltzmann resistivity (16 atoms, 6×6×6 k-mesh, 2×2×2 q-mesh, 12×12×12 fine k- and q-mesh, spin-polarised): 70 min on 60 vCPUs (Intel Xeon).", "Together these used 70 vCPU-hours."]}}